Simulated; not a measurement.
{"step": "CH2CHC* → CHCHC* + H*", "face": "ScSi(010)", "about": "Part of a network of reactions for the thermal atomic layer deposition of ScSi on itself. The slab was cut from the crystal at rev-vdW-DF2's lattice (a = 3.975, b = 9.870, c = 3.658 Å), and is 7.6 Å thick, with its lowest 50% of atoms held and Sc and Si outermost. In rev-vdW-DF2 it had the lowest surface energy of 26 endings of 9 low-index faces that aren't polar, each in its smallest cell, at chemical potentials midway between those of the film's equilibria with its two neighbouring solids. In rev-vdW-DF2's tests of this slab with Cl, CO and an adatom, a finer k-mesh than the energies' moved an energy of adsorption by up to 0.01 eV (0.6%), a wider cell (where the site was the same) by 0.007 eV (0.3%), and more held layers by 0.02 eV (1.1%), where the percentages are of those energies' mean size. Its low work function can bring the program's warning of density in the vacuum, but 7.5 Å more vacuum moved the energies of HN(CH₃)₂, CH₃ and Br by at most 0.001 eV (0.1% of their binding).", "method": "Plane-wave PAW DFT in our DFT code. rev-vdW-DF2 made the structures and vibrations, from starts that learned potentials proposed, and r²SCAN+rVV10, optB88-vdW and RPBE are single points on those structures. optB88-vdW is close kin to rev-vdW-DF2, so their agreement shows little, and RPBE has no dispersion, so it binds large fragments too weakly. A star marks what is adsorbed. Each fragment is alone in its cell on a clean face, where a film that grows is crowded and rough. Energies are electronic, with no zero-point energy unless they say so. The slab is Sc32Si32, with its lowest 32 atoms held, in a cell of 1.16 nm² by 25 Å, with a dipole correction. Its k-mesh is 2×2 shifted for structures and 3×3 for energies, which are extrapolated from a Gaussian smearing of 0.2 eV. Each energy had a search for lower electronic states. rev-vdW-DF2's also tested for a magnet, and the other methods have spin only where it found one. Wavenumbers are with the slab held still, so by the reduced mass the stretch of a bond to one of its atoms is too low, by up to about half where that atom is much the lighter. Reactants and products are each at their lowest found, and apart, from runs that aren't among those timed here. Atoms count as bonded within 1.22 times the sum of their covalent radii plus 0.1 Å, and hollows of different stacking aren't told apart.", "search": "The learned potential PET-MAD began 18 scans and 40 guesses with the bonds half made, and refined the lowest, which it also tried at 24 other places. Another learned potential climbed from 32 copies of the lowest tops. DFT tried 2 of the lowest paths, and a lower one may exist. Moves between sites and conformers are taken to be faster than the step. One calculator jumped between all these structures, which is the likely cause of any warning on its trajectory's energy.", "known_errors": ["Against 15 barriers of small molecules on Ru, Rh, Ir and NiAl, derived from measurements (three are those of functionals that match molecular beams, one of them RPBE), the mean absolute error was 0.41 eV (46% of the mean size) in rev-vdW-DF2, 0.50 (55%) in r²SCAN+rVV10, 0.35 (39%) in optB88-vdW and 0.16 (18%) in RPBE. On average rev-vdW-DF2 put the 7 from the gas 0.56 eV (77%) too low, the 5 splittings on the surface 0.29 eV (31%) too low and the 3 recombinations 0.28 eV (22%) too high. In rev-vdW-DF2, 29 differences between them of over 0.2 eV (0.87 on average) were 58% off, and 86% had the right sign. So rev-vdW-DF2 missed our pass mark (0.2 eV and 25%, with differences under 50% off and 85% right in sign). RPBE met it. Trends between faces are barely tested. No measured case had a halogen, a precursor or a large ligand, or was on Mo or a silicide.", "A random 162 steps were searched again on PET-MAD alone, about three times as hard and from another seed. In rev-vdW-DF2 its top was over 0.1 eV lower (about 14% of a typical barrier) in 24, and that much higher in 11. Only 10 of the lower ones were converged saddles that lead to the products, and those were at most 0.5 eV lower.", "As a test of the program alone, VASP made r²SCAN+rVV10 single points on the same structures for 1099 steps of smaller fragments without spin. Its barriers differed from our DFT code's by a mean 0.004 eV (0.6% of their mean size), and by at most 0.03."], "outcome": "The top is a saddle that was converged on DFT's forces, with a negative curvature along its mode. DFT relaxations from its two sides gave the structures before and after it. Those could stop at 0.05 eV/Å, so either may be a shelf and no true minimum.", "top_above_the_reactants_eV": {"rev-vdW-DF2": 0.81, "r²SCAN+rVV10": 0.88, "optB88-vdW": 0.85, "RPBE": 0.93, "range": "0.12 eV, 14% of their mean size (0.07 eV without RPBE)"}, "reaction_energy_eV": {"rev-vdW-DF2": -0.19, "r²SCAN+rVV10": -0.23, "optB88-vdW": -0.26, "RPBE": -0.17, "range": "0.09 eV, 42% of their mean size (0.07 eV without RPBE)", "signs": "agree"}, "rates": {"about": "By transition-state theory, at kT/h over the highest in free energy of the top and the two sides, with no tunnelling, diffusion or count of equivalent paths. Where two fragments meet, a constant is per site, and is to be multiplied by both coverages. The adsorbate's atoms vibrate harmonically on a rigid slab, with imaginary modes and those under 50 cm⁻¹ raised to that, which understates the entropy of what is loosely bound.", "°C": [200, 300, 400], "forward": {"rev-vdW-DF2_zero_point_change_to_the_top_eV": -0.14, "rev-vdW-DF2_prefactor_over_the_top_at_300_°C_per_s": "1.9e+12", "log10_rate_constant_per_s": {"rev-vdW-DF2": [5.2, 6.5, 7.4], "r²SCAN+rVV10": [4.4, 5.8, 6.8], "optB88-vdW": [4.7, 6.1, 7.0], "RPBE": [3.9, 5.4, 6.4], "range": [1.3, 1.1, 1.0], "range_without_RPBE": [0.8, 0.7, 0.6]}}, "backward": {"rev-vdW-DF2_zero_point_change_to_the_top_eV": -0.01, "rev-vdW-DF2_prefactor_over_the_top_at_300_°C_per_s": "5.6e+12", "log10_rate_constant_per_s": {"rev-vdW-DF2": [2.2, 4.1, 5.4], "r²SCAN+rVV10": [1.0, 3.1, 4.5], "optB88-vdW": [1.0, 3.1, 4.5], "RPBE": [1.1, 3.2, 4.6], "range": [1.2, 1.0, 0.9], "range_without_RPBE": [1.2, 1.0, 0.9]}}}, "in_rev-vdW-DF2": {"apart": {"CH2CHC*": "C to 3 Sc and 1 Si; C to 2 Sc; H to 1 Sc; C to 1 Sc", "CHCHC*": "C to 2 Sc and 1 Si; C to 2 Sc", "H*": "H to 2 Sc"}, "along_the_path": {"before": {"eV_against_the_top_on_the_structures_mesh": -0.77, "parting_C4–H6_Å": 1.13, "bonded": "C to 2 Sc and 1 Si; C to 1 Sc; C to 2 Sc; H to 1 Sc"}, "top": {"eV_against_the_top_on_the_structures_mesh": 0.0, "parting_C4–H6_Å": 1.65, "bonded": "C to 2 Sc and 1 Si; C to 1 Sc; C to 2 Sc; H to 1 Sc"}, "after": {"eV_against_the_top_on_the_structures_mesh": -0.52, "parting_C4–H6_Å": 2.57, "bonded": "C to 2 Sc and 1 Si; C to 1 Sc; C to 2 Sc; H to 2 Sc and 1 Si"}}, "at_the_top": {"bonds_to_the_slab_Å": {"C1–Si(s)": [2.0], "C1–Sc(s)": [2.13, 2.36], "C2–Sc(s)": [2.44], "C4–Sc(s)": [2.25, 2.54], "H6–Sc(s)": [1.95]}, "own_bonds_Å": {"C1–C2": 1.41, "C2–H3": 1.1, "C2–C4": 1.41, "C4–H5": 1.11}, "bader_charge_e": -2.23, "bader_charges_e": {"C1": -1.22, "C2": -0.15, "H3": 0.01, "C4": -0.54, "H5": -0.02, "H6": -0.3}, "work_function_eV": {"clean": 2.93, "with_it": 3.26}, "d_band_centre_of_the_bonded_atoms_when_clean_eV": 1.38, "largest_move_of_a_slab_atom_Å": 0.33, "wavenumbers_cm-1": "1073i 189 239 304 334 362 462 635 675 733 871 1005 1162 1209 1318 1348 2859 2955", "structure_Å": "C1 0.00 0.00 1.10; C2 0.33 -0.93 2.11; H3 0.55 -0.57 3.13; C4 0.25 -2.31 1.82; H5 0.40 -3.00 2.68; H6 -1.23 -2.18 1.09; Si(s) -0.68 -0.96 -0.52; Sc(s) -0.83 1.67 0.07; Sc(s) 1.87 -1.15 0.23; Sc(s) -0.37 -3.61 0.10"}}, "run_times": ["a search for a fragment's poses with the learned potential PET-MAD (70 atoms): 516 s on 16 vCPUs (AMD EPYC).", "a search for a step's saddles with the learned potential PET-MAD (70 atoms): 516 s on 16 vCPUs (AMD EPYC).", "rev-vdW-DF2 search for a saddle and its ends in our DFT code, with the learned potential PET-MAD choosing the steps (70 atoms): 356 s on 16 vCPUs (AMD EPYC).", "rev-vdW-DF2 relaxation of a slab in our DFT code (64 atoms): 66 s on 16 vCPUs (Intel Xeon).", "rev-vdW-DF2 single point on a slab in our DFT code, with a search for lower electronic states, 3 runs (64 to 70 atoms): 26 to 528 s each on 16 vCPUs (AMD EPYC, Intel Xeon).", "r²SCAN+rVV10 single point on a slab in our DFT code, with a search for lower electronic states, 2 runs (64 to 70 atoms): 99 to 120 s each on 16 vCPUs (AMD EPYC).", "optB88-vdW single point on a slab in our DFT code, with a search for lower electronic states, 2 runs (64 to 70 atoms): 34 to 56 s each on 16 vCPUs (AMD EPYC).", "RPBE single point on a slab in our DFT code, with a search for lower electronic states, 2 runs (64 to 70 atoms): 48 to 173 s each on 16 vCPUs (Intel Xeon).", "searches for saddles and their ends with a learned potential, and not DFT (70 atoms): 19 s on one shared H100.", "rev-vdW-DF2 force constants of an adsorbate by finite differences in our DFT code (70 atoms): 500 s on 16 vCPUs (Intel Xeon)."]}